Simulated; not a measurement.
{"formula": "Ga4AsP3", "space_group": "P-43m", "property": "point defect", "of": {"defect": "P vacancy"}, "method": {"name": "HSE06 supercell at one k-point, with the atoms held where r²SCAN left them after a search in PBEsol, and corrected for its size", "program": "VASP 6.6.1, with our DFT code for the band gap and the permittivities, and pydefect 0.10.1 for the correction", "known_error": "Seven anion vacancies' levels were 0.5 eV from measured ones on average."}, "notes": ["The remaining notes are on the crystal's structure and ground state.", "The gap in r²SCAN is typically 20 to 30% too narrow, by our tests."], "caution": "Some of these results are doubtful; see the notes after them.", "structure": {"cell": {"a": 5.505}, "sites": [["Ga", "4e", 0.2542, 0.2542, 0.2542], ["As", "1a", 0, 0, 0], ["P", "3c", 0, 0.5, 0.5]], "relaxed_in": "r²SCAN", "starting_structure": "an ordered model of a disordered alloy, made by putting other elements into a structure from the Materials Project or the Crystallography Open Database and relaxing it with the learned potential PET-OMat"}, "values": {"host_band_gap_eV": 1.94, "stable_charges": [3, 1, -1], "transition_levels": [{"charges": "+3/+1", "above_valence_band_eV": 0.15, "below_conduction_band_eV": 1.79}, {"charges": "+1/-1", "above_valence_band_eV": 0.85, "below_conduction_band_eV": 1.09}]}, "ground_state": {"method": "r²SCAN", "program": "our DFT code", "energy_above_hull_meV_per_atom": 6, "magnetic_order": "none"}, "notes_on_the_results": {"notes": ["Charges from +3 to −3 were calculated, in a supercell of 48 atoms whose images lie 9.5 Å apart. There, at one mean-value k-point, away from Γ, VASP relaxed 19 defect structures with PBEsol, and then, with r²SCAN, the best at each charge that the defect held. A relaxation stops, often at its first step in the second functional, once it is predicted to gain under 4 meV more in the first or 8 meV in the second, and that gain is counted. One that runs out of steps may have up to 50 meV left. The size correction (after Kumagai and Oba) uses a static permittivity of 11.8.", "VASP then ran HSE06 on seven of the defect's structures and on the perfect cell, with the atoms held. Those are the states that were stable in r²SCAN or might become so, and the hybrid hasn't tested any other charge. The valence-band top is the perfect cell's highest level, moved by r²SCAN's step from its k-point to the true top, and the gap of 1.9 eV is HSE06's by our DFT code.", "As the Fermi level rises through the gap, the defect's charge goes from +3 to +1, then −1. (+3/+1) lies 0.15 eV above the valence-band top and 1.79 eV below the conduction-band bottom. It takes more than one electron at once (negative U), and there the charge +2 lies 0.19 eV higher. (+1/−1) lies 0.85 eV above the valence-band top and 1.09 eV below the conduction-band bottom. It takes more than one electron at once (negative U), and there the charge 0 lies 0.23 eV higher.", "Counting from the valence-band top, the study from r²SCAN's energies, in the same gap, has (+3/+1) at 0.07 eV; (+1/−1) at 0.76 eV.", "At a charge of +3, its 4 nearest Ga (at first 2.37 Å away) move about 0.55 Å outwards. At a charge of +1, its 4 nearest Ga (at first 2.37 Å away) move by up to 0.5 Å outwards and 0.4 Å inwards. At a charge of −1, its 4 nearest Ga (at first 2.37 Å away) move about 0.3 Å inwards.", "That near the valence-band top, and at so high a charge, (+3/+1) may not lie in the gap at all, given the error of the correction for the cell's size."]}, "run_times": {"this_property": ["Our DFT code, r²SCAN single point (8 atoms, 54 k-points): 8 s on 4 vCPUs (AMD EPYC).", "Our DFT code, HSE06 single point with band energies (8 atoms, 54 k-points, bands at 1 k-point): 14 s on 16 vCPUs (AMD EPYC).", "Our DFT code, r²SCAN single point with band energies (8 atoms, 108 k-points, bands at 4 k-points): 9 s on 4 vCPUs (AMD EPYC).", "Our DFT code, r²SCAN DFPT Γ-point phonons, permittivity and Born charges with their ground state (8 atoms, 5×5×5 k-mesh, 7×7×7 k-mesh for the density and further k-points of its own for the field's response): 32 s on 16 vCPUs (AMD EPYC).", "pydefect, finite-size charge corrections, 28 runs: 1 to 3 s each on 4 vCPUs (AMD EPYC), summing to 60 s.", "Its runs, timed or not, include those on the perfect crystal, and the semilocal search for the defect's structures."]}}